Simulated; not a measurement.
{"subject": "A step of wet etching: the Si–C bond of Si(CH₃)₃–CH₃, attacked in water by OH⁻, with 3 further water molecules", "context": "The cluster is a free molecule that stands for one site of a low-k organosilicate, with no lattice to hold it. The etchant is met in TMAH, KOH and ammonia baths. Clusters and etchants are crossed systematically, so this needn't be a workable etch, and one step's rate isn't a film's etch rate.", "cluster_smiles": "C[Si:1](C)(C)[CH3:2]", "etchant_smiles": "[OH-:3]", "numbered_atoms": "1 is the centre, 2 leaves it, and 3 or an atom like it attacks. Protons on N, O, S and halogens are free to move, so the names are of the starting forms.", "total_charge": -1, "method": {"search": "A learned potential (OrbMol-v2), with a correction for the solvent that we fitted to DFT, searched at random for the complexes, intermediates and saddles, with protons passing directly or by way of the other molecules. It kept only paths on which the named etchant breaks the named bond, though a water may bind the centre too, and which leave the cluster's other bonds whole. So an attack by another of the molecules, on another bond or on a capping group may be faster. Most of that search ran on a quicker network that we taught to copy the potential, which then refined the lowest. All structures are closed shells, so no path by way of radicals, or of the solid's own electrons and holes, was searched.", "structures_and_vibrations": "B3LYP-D4 in PySCF, in a C-PCM continuum of water with SMD's radii (but at least 2 Å for metals), then converged the lowest candidates, followed each saddle downhill to both its ends by relaxations in short steps, and gave the vibrations, by differences of its forces. Its basis is def2-SVP on H to F, and def2-TZVP on heavier atoms without the main groups' f functions, with diffuse functions on N, chalcogens and halogens. Every structure, vibration and energy here is from DFT or beyond. ", "energies": "Final energies are single points by PySCF, in the def2-TZVPD basis with density fitting, in SMD's continuum of water at 25 °C, with SMD18's radii for Br and I and at least 2 Å for each metal. Elements past Kr have def2's scalar-relativistic core potentials, and there is no other relativity, no spin–orbit coupling and no counterpoise correction. The second continuum is C-PCM, with 1.2 times the van der Waals radii (1.32 Å for H, and at least 2.4 Å for metals) and no surface tensions. The values in a vacuum are on the same structures. There most ions with two or more negative charges don't bind their last electrons, which only the basis holds in. CCSD(T) is a composite estimate of its basis limit in a vacuum, with ωB97M-V's solvation energy added: Hartree–Fock in quadruple zeta, MP2's correlation extrapolated from triple and quadruple zeta (both by PySCF), and Psi4's DLPNO-CCSD(T) less its local MP2 in triple zeta, with its normal cut-offs, but for a tight one on pairs and looser ones on triples. The bases are jun-cc-pV(n+d)Z for H, B to F and Al to Cl, cc-pwCVnZ for the d block, and aug-cc-pwCVnZ less its highest diffuse shell for the heavier p block, with core potentials from Cu on. The d block's outer cores and the heavier p block's d shells are correlated, and other cores are frozen. On 14 small reactions of ours, the local approximation was 0.014 eV (0.6% of their mean size) from canonical CCSD(T) on average, and at most 0.04 eV (3%), and bound every complex a little too weakly.", "charges_and_bond_orders": "Charges, Wiberg's bond orders (both in intrinsic atomic orbitals) and frontier levels are ωB97M-V's in SMD. Atoms are numbered by their lines in that point's own structure, and angles are in degrees.", "free_energies": "A free energy adds to each method's energy the zero-point and thermal terms of a rigid rotor and harmonic oscillator, with Grimme's free-rotor entropy for soft modes, at 1 mol/L. Each state is the lowest arrangement that was found for it, with no symmetry number or entropy of conformers, so values are for one bond. Changes of conformer and of hydrogen bonds, the moves of protons away from an intermediate's centre or within the reactants' and products' complexes, and a metal's uptake of water are all taken to be fast.", "barriers_and_rates": "The barrier is the largest rise in free energy along the path, from the separate reactants, their complex, or any intermediate that is reached before that rise's top. B3LYP-D4, with estimated thermal terms, judges which minima off the path are so reached. But where such a minimum seemed deep enough to raise the barrier, and its way in lay within about 30 kJ/mol of that top, ωB97M-V at 25 °C settles it for all methods. Every method's barrier is along the path that is lowest by ωB97M-V, which needn't be its own lowest. Rates are Eyring's, with no tunnelling or recrossing. The continuum is that of pure water at 25 °C at every temperature, which is a rough stand-in for a hot or concentrated bath, and its own entropy is counted in the energy. Bringing molecules together costs a gas's entropy here, so a barrier from the separate reactants probably grows too fast with temperature, by roughly 15 kJ/mol in 100 K, and these rates give no reliable activation energy."}, "known_errors": "These calculations missed their check against measurements, in every method. On 31 measured rates of molecules in water, ωB97M-V's barriers are 13 kJ/mol (17%) off on average, which is over a hundredfold in rate. It orders 49 of 53 clearly different pairs of molecules' rates rightly, but its differences are about as far off as the measured ones are large. Against 19 etch rates of Si, Ge and their compounds, each taken as one site's barrier, it's 27 kJ/mol (30%) off, and orders only 16 of 21 clear pairs rightly, so it doesn't predict selectivities. Its 22 activation energies are 30 kJ/mol (51%) too low on average. No molecule tested an oxidation, fluoride's attack on Si, or any bond of Si or Ge but Si–O, and nothing tested HfO₂, ZrO₂, a low-k film or any III–V compound but AlN. Water's own path also runs in such a bath, so a barrier above water's doesn't mean that this etchant slows the step. In our own tests, three new searches in place of the one, with an earlier and less thorough way of following them up, moved 102 barriers by 4 kJ/mol (6%) on average, 13 of them by over 10, and by at most 26. Converging and vibrating the structures again in a triple-zeta basis on every atom moved 21 smaller cases' barriers by 1.2 kJ/mol (1.4%) on average, and by at most 4. The forces leave out the grid's response. Adding it, on a finer grid, moved 34 structures' free energies by 0.3 kJ/mol on average (0.4% of a typical barrier), and by at most 3.", "separate_reactants": {"about": "The zero of every level is the cluster alone at 1 mol/L, and the etchant together with its waters at 1 mol/L, each in the continuum.", "cluster": {"centre": "Si2", "centre's_charge": 1.43, "centre's_neighbours": [{"atoms": "Si2–C5", "group": "CH₃, which leaves", "length_ang": 1.878, "bond_order": 0.85, "charge": -0.89}, {"atoms": "Si2–C1", "group": "CH₃", "length_ang": 1.878, "bond_order": 0.85, "charge": -0.89, "angle_from_the_leaving_atom": 109}, {"atoms": "Si2–C3", "group": "CH₃", "length_ang": 1.878, "bond_order": 0.85, "charge": -0.89, "angle_from_the_leaving_atom": 110}, {"atoms": "Si2–C4", "group": "CH₃", "length_ang": 1.878, "bond_order": 0.85, "charge": -0.89, "angle_from_the_leaving_atom": 109}], "highest_filled_eV": -10.368, "lowest_empty_eV": 1.235}, "etchant_with_its_waters": {"molecules": "OH⁻ + 3 H₂O", "highest_filled_eV": -9.85}}, "mechanism": "direct: no adduct of the new group was found to lie on the path", "lowest_path_found": [{"point": "the reactants' complex", "molecules": "SiC₄H₁₂ + OH⁻ + 3 H₂O", "free_energy_at_25_C_kJ_per_mol": {"ωB97M-V": 28.5, "PBE0-D3(BJ)": 28.1, "r²SCAN-D4": 27.0, "LC-ωPBE-D3(BJ)": 29.6, "CCSD(T)": 29.7, "ωB97M-V in C-PCM": 40.2}, "energy_without_thermal_terms_by_ωB97M-V_kJ_per_mol": -22.2, "centre": "Si2", "centre's_charge": 1.42, "centre's_neighbours": [{"atoms": "Si2–C5", "group": "CH₃, which leaves", "length_ang": 1.878, "bond_order": 0.85, "charge": -0.89}, {"atoms": "Si2–C1", "group": "CH₃", "length_ang": 1.877, "bond_order": 0.85, "charge": -0.89, "angle_from_the_leaving_atom": 110}, {"atoms": "Si2–C3", "group": "CH₃", "length_ang": 1.877, "bond_order": 0.85, "charge": -0.89, "angle_from_the_leaving_atom": 110}, {"atoms": "Si2–C4", "group": "CH₃", "length_ang": 1.878, "bond_order": 0.85, "charge": -0.89, "angle_from_the_leaving_atom": 109}], "imaginary_modes_counted_as_real_per_cm": ["22i"]}, {"point": "saddle 1", "what": "Between the two ends of its descents, Si2–O9 forms, Si2–C5 breaks, H26 moves from O9 to O8 and H28 moves from O7 to C5.", "unstable_mode_per_cm": "279i", "that_mode_mostly_changes": ["Si2–C5", "C5–H28"], "free_energy_at_25_C_kJ_per_mol": {"ωB97M-V": 171.1, "PBE0-D3(BJ)": 182.9, "r²SCAN-D4": 172.6, "LC-ωPBE-D3(BJ)": 191.2, "CCSD(T)": 176.3, "ωB97M-V in C-PCM": 172.7}, "energy_without_thermal_terms_by_ωB97M-V_kJ_per_mol": 105.1, "centre": "Si2", "centre's_charge": 1.49, "centre's_neighbours": [{"atoms": "Si2–C5", "group": "CH₃, which leaves", "length_ang": 2.666, "bond_order": 0.23, "charge": -1.02}, {"atoms": "Si2–C1", "group": "CH₃", "length_ang": 1.885, "bond_order": 0.84, "charge": -0.87, "angle_from_the_leaving_atom": 83}, {"atoms": "Si2–C3", "group": "CH₃", "length_ang": 1.887, "bond_order": 0.83, "charge": -0.88, "angle_from_the_leaving_atom": 88}, {"atoms": "Si2–C4", "group": "CH₃", "length_ang": 1.883, "bond_order": 0.83, "charge": -0.88, "angle_from_the_leaving_atom": 82}, {"atoms": "Si2–O9", "group": "OH", "length_ang": 1.795, "bond_order": 0.56, "charge": -0.9, "hydrogen_bonds_accepted": 1, "angle_from_the_leaving_atom": 176}], "other_changing_bonds": [{"atoms": "C5–H28", "length_ang": 1.741, "bond_order": 0.2}, {"atoms": "O7–H28", "length_ang": 1.051, "bond_order": 0.65}]}, {"point": "the products' complex", "molecules": "SiC₃H₉O⁻ + CH₄ + 3 H₂O", "free_energy_at_25_C_kJ_per_mol": {"ωB97M-V": -80.0, "PBE0-D3(BJ)": -71.8, "r²SCAN-D4": -83.5, "LC-ωPBE-D3(BJ)": -73.4, "CCSD(T)": -83.3, "ωB97M-V in C-PCM": -76.3}, "energy_without_thermal_terms_by_ωB97M-V_kJ_per_mol": -130.2, "centre": "Si2", "centre's_charge": 1.57, "centre's_neighbours": [{"atoms": "Si2–C5", "group": "CH₄, which leaves", "length_ang": 4.352, "bond_order": 0, "charge": -0.67}, {"atoms": "Si2–C1", "group": "CH₃", "length_ang": 1.883, "bond_order": 0.79, "charge": -0.92}, {"atoms": "Si2–C3", "group": "CH₃", "length_ang": 1.882, "bond_order": 0.78, "charge": -0.92}, {"atoms": "Si2–C4", "group": "CH₃", "length_ang": 1.882, "bond_order": 0.79, "charge": -0.92}, {"atoms": "Si2–O6", "group": "O", "length_ang": 1.63, "bond_order": 0.88, "charge": -1.02, "hydrogen_bonds_accepted": 3}]}], "barrier": {"at_25_C_kJ_per_mol": {"ωB97M-V": 171.1, "PBE0-D3(BJ)": 182.9, "r²SCAN-D4": 172.6, "LC-ωPBE-D3(BJ)": 191.2, "CCSD(T)": 176.3, "ωB97M-V in C-PCM": 172.7}, "range_over_the_methods_kJ_per_mol": 20.1, "that_range_as_percent_of_ωB97M-V's_barrier": 12, "by_ωB97M-V_it_runs": "from the separate reactants to saddle 1", "its_parts_by_ωB97M-V_kJ_per_mol": {"energy_in_a_vacuum": 61.7, "the_continuum": 43.4, "zero_point_energy": 9.9, "thermal_enthalpy": -2.6, "minus_T_times_entropy": 58.7}, "the_same_rise_by_the_structures'_B3LYP-D4_kJ_per_mol": 204.9}, "rates": [{"celsius": 25, "barrier_by_ωB97M-V_kJ_per_mol": 171.1, "log10_of_the_rate_per_second_with_1_mol_per_L_of_etchant": {"ωB97M-V": -17.2, "PBE0-D3(BJ)": -19.3, "r²SCAN-D4": -17.5, "LC-ωPBE-D3(BJ)": -20.7, "CCSD(T)": -18.1, "ωB97M-V in C-PCM": -17.5}, "log10_of_the_dilute_rate_constant_from_the_separate_reactants_by_ωB97M-V_L_per_mol_s": -17.2}, {"celsius": 80, "barrier_by_ωB97M-V_kJ_per_mol": 181.8, "log10_of_the_rate_per_second_with_1_mol_per_L_of_etchant": {"ωB97M-V": -14.0, "PBE0-D3(BJ)": -15.8, "r²SCAN-D4": -14.2, "LC-ωPBE-D3(BJ)": -17.0, "CCSD(T)": -14.8, "ωB97M-V in C-PCM": -14.3}}], "net_reaction": {"about": "That bond's reaction with the neutral reagent, between separate molecules in the continuum with no explicit water, each at 1 mol/L but for water, which is pure. Against eight measured equilibria, ωB97M-V's net reactions are 28 kJ/mol (109%) too favourable for the four in which HF replaces a borate's OH, and 6 (47%) off on average for the rest.", "smiles": "C[Si](C)(C)C + O >> C + C[Si](C)(C)O", "free_energy_at_25_C_kJ_per_mol": {"ωB97M-V": -100.4, "PBE0-D3(BJ)": -93.5, "r²SCAN-D4": -103.6, "LC-ωPBE-D3(BJ)": -95.4, "CCSD(T)": -98.8, "ωB97M-V in C-PCM": -106.6}, "energy_without_thermal_terms_by_ωB97M-V_kJ_per_mol": -89.4}, "other_saddles_or_held_points": {"about": "These are the structures' own B3LYP-D4 energies, with no thermal terms, above the reactants' complex. None is on the paths above.", "list": [{"between": ["the products' complex", "an intermediate with the bond broken and a new group on the centre"], "is_a_saddle": true, "energy_kJ_per_mol": 83.8, "changing_bonds_ang": ["C–H 1.63", "O–H 1.09"]}, {"between": ["the products' complex", "an adduct"], "is_a_saddle": true, "energy_kJ_per_mol": 157.0, "changing_bonds_ang": ["Si–C 2.56", "C–H 1.84"]}, {"between": ["the reactants' complex", "an intermediate with the bond broken and a new group on the centre"], "is_a_saddle": true, "energy_kJ_per_mol": 189.3, "changing_bonds_ang": ["Si–C 3.15"]}]}, "starts_in_the_search": 8057, "doubts": ["Some of these results are doubtful; see the notes after them."], "series": ["Si–CH₃, with OH or CH₃ on the centre, in which what changes is the number of CH₃ groups on the centre", "Si(CH₃)₃–CH₃ with each etchant"], "structures_ang": {"the separate cluster": ["C 1.409 -1.041 0.678", "Si -0.001 -0.001 0.001", "C -1.570 -1.031 -0.063", "C 0.432 0.585 -1.730", "C -0.271 1.486 1.117", "H 1.181 -1.404 1.695", "H 1.596 -1.921 0.039", "H 2.342 -0.455 0.729", "H -1.852 -1.390 0.941", "H -1.439 -1.913 -0.713", "H -2.413 -0.441 -0.460", "H 0.614 -0.270 -2.403", "H -0.386 1.187 -2.162", "H 1.342 1.208 -1.723", "H 0.635 2.114 1.165", "H -1.098 2.114 0.747", "H -0.519 1.171 2.144"], "the reactants' complex": ["C -1.123 -1.562 0.496", "Si 0.573 -0.927 0.991", "C 1.659 -0.774 -0.532", "C 1.361 -2.134 2.196", "C 0.401 0.751 1.816", "O 1.194 2.886 -1.255", "O -2.714 1.855 -0.101", "O -0.995 -0.540 -3.181", "O -1.046 1.845 -2.115", "H -1.616 -0.870 -0.206", "H -1.779 -1.672 1.376", "H -1.049 -2.547 0.004", "H 2.667 -0.414 -0.261", "H 1.772 -1.748 -1.036", "H 1.230 -0.065 -1.257", "H 0.742 -2.251 3.102", "H 1.481 -3.130 1.737", "H 2.359 -1.785 2.511", "H -0.083 1.476 1.141", "H -0.212 0.682 2.730", "H 1.387 1.156 2.098", "H 1.322 2.514 -0.371", "H -2.332 1.245 0.547", "H -2.059 1.845 -0.881", "H -1.034 -1.153 -2.434", "H -1.015 0.387 -2.759", "H -1.413 2.455 -2.772", "H 0.322 2.476 -1.584"], "saddle 1": ["C 1.316 -0.622 -0.788", "Si 0.514 0.692 0.302", "C -1.169 0.576 1.147", "C 1.146 2.459 0.153", "C -0.752 1.342 -1.952", "O -1.257 -3.105 0.380", "O -1.982 -1.071 -1.362", "O 0.807 -2.394 2.188", "O 1.458 0.181 1.740", "H 0.644 -1.480 -0.930", "H 2.248 -0.995 -0.331", "H 1.549 -0.217 -1.783", "H -1.462 -0.476 1.292", "H -1.974 1.087 0.606", "H -1.082 1.027 2.151", "H 1.401 2.846 1.154", "H 2.066 2.490 -0.456", "H 0.418 3.145 -0.305", "H -1.365 2.207 -1.624", "H -1.223 0.993 -2.899", "H 0.222 1.757 -2.272", "H -1.451 -2.346 -0.221", "H 1.238 0.680 2.540", "H -2.046 -1.417 -2.264", "H 1.594 -2.917 1.978", "H 1.086 -1.446 2.050", "H -0.532 -2.801 0.970", "H -1.411 -0.194 -1.462"], "the products' complex": ["C -1.498 -1.722 1.947", "Si -0.561 -0.388 1.005", "C 1.068 -0.080 1.896", "C -1.576 1.196 1.073", "C 1.792 2.496 -1.250", "O -0.304 -0.850 -0.537", "O -1.200 0.620 -2.502", "O -1.220 -3.185 -1.288", "O 2.143 -1.191 -1.395", "H -2.478 -1.924 1.483", "H -1.677 -1.421 2.994", "H -0.932 -2.669 1.963", "H 1.691 -0.990 1.910", "H 0.896 0.227 2.942", "H 1.648 0.717 1.402", "H -1.057 2.023 0.560", "H -1.758 1.507 2.116", "H -2.557 1.061 0.585", "H 2.560 1.930 -0.703", "H 2.118 3.540 -1.368", "H 1.641 2.043 -2.241", "H 0.849 2.464 -0.688", "H -0.654 1.418 -2.497", "H -0.852 0.071 -1.725", "H -0.867 -2.282 -0.998", "H -0.957 -3.266 -2.216", "H 2.537 -0.308 -1.424", "H 1.206 -1.039 -1.043"]}, "notes_on_the_results": {"doubts": ["The structures' own method gives a barrier 34 kJ/mol higher, so ωB97M-V's own saddle may lie elsewhere."]}, "run_times": ["search by a learned potential (OrbMol-v2) plus a model of solvation (28 atoms): 825 s on 32 vCPUs (Intel Xeon).", "convergence of saddles, with the descents to their ends, by B3LYP-D4 in C-PCM water, in PySCF, 5 runs (28 atoms): 235 to 640 s each on 8 vCPUs (AMD EPYC, Intel Xeon).", "relaxation of the lowest candidates by B3LYP-D4 in C-PCM water, in PySCF, 2 runs (28 atoms): 371 to 473 s each on 8 vCPUs (AMD EPYC).", "vibrations by B3LYP-D4 in C-PCM water, in PySCF, 3 runs (28 atoms): 634 to 1,095 s each on 16 vCPUs (AMD EPYC, Intel Xeon).", "def2-TZVPD single points in PySCF, in four functionals in SMD water, and in ωB97M-V also in C-PCM and a vacuum, 9 runs (3 to 28 atoms): 18 to 818 s each on 4 vCPUs (AMD EPYC, Intel Xeon).", "search by a learned potential (OrbMol-v2) plus a model of solvation, 3 runs (11 to 17 atoms): 16 to 298 s each on 16 vCPUs (AMD EPYC, Intel Xeon).", "relaxation of the lowest candidates by B3LYP-D4 in C-PCM water, in PySCF, 5 runs (3 to 17 atoms): 17 to 108 s each on 4 vCPUs (AMD EPYC).", "vibrations by B3LYP-D4 in C-PCM water, in PySCF, 5 runs (3 to 17 atoms): 7 to 288 s each on 4 vCPUs (AMD EPYC).", "search by a learned potential (OrbMol-v2) plus a model of solvation, 2 runs (3 to 5 atoms): 10 to 12 s each on 4 vCPUs (AMD EPYC)."]}